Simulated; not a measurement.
{"formula": "K3Ce2EuO6", "space_group": "C2/m", "property": "band gap", "method": {"name": "HSE06, without phonons or spin–orbit coupling", "program": "dft", "known_error": "We have no test on trivalent europium, whose empty 4f level may set the gap, and in our tests on three chalcogenides of divalent europium, whose gaps start from 4f levels, HSE06 was 1 to 1.5 eV narrower than the measured gap."}, "notes": ["HSE06 with spin–orbit coupling isn't set up here for magnets.", "Spin–orbit coupling, which is left out, splits a partly filled f shell, and may change this gap markedly.", "Coordinates of k are in the reciprocal axes of the conventional cell.", "The remaining notes are on the crystal's structure and ground state.", "r²SCAN puts Eu's filled 4f levels too high, which narrows the gap of a compound of divalent Eu or closes it, and its volume can be 5% too small. It also binds trivalent Eu too weakly, by about 0.6 eV for each Eu atom beyond its usual error, in our test against measurement.", "r²SCAN+U can choose the wrong magnetic order, or give one to a crystal that really has none."], "caution": "Some of these results are doubtful; see the notes after them.", "values": {"band_gap_eV": 0.13, "gap_type": "direct", "valence_top_at": "zone-boundary point k = (0, 0, 0.5)", "conduction_bottom_at": "zone-boundary point k = (0, 0, 0.5)", "least_direct_gap_eV": 0.13, "band_gap_with_spin_orbit_eV": null, "sizes_of_the_largest_moments_within_atomic_spheres_μB": {"Eu": 6.07, "Ce": 0.87}}, "structure": {"cell": {"a": 6.269, "b": 10.858, "c": 6.547, "beta": 108.62}, "sites": [["K", "2a", 0, 0, 0], ["K", "4g", 0, 0.335, 0], ["Ce", "4h", 0, 0.1668, 0.5], ["Eu", "2d", 0, 0.5, 0.5], ["O", "4i", 0.223, 0, 0.6913], ["O", "8j", 0.2342, 0.3296, 0.6912]], "relaxed_in": "r²SCAN+U (U = 1 eV on Ce)", "starting_structure": "a guess, made by putting other elements into another crystal's structure, and relaxing or resizing it with learned potentials"}, "ground_state": {"method": "r²SCAN+U", "program": "dft", "energy_above_hull_meV_per_atom": 0, "band_gap_eV": 0.0, "magnetic_order": "ferromagnetic", "kind_of_order_is_decided_in_this_method": false}, "notes_on_the_results": {"notes": ["Both edges belong to the majority spin.", "HSE06's state is the lower of two that were found with the d or f orbitals filled differently, by 5 meV per atom.", "The remaining notes are on the crystal's structure and ground state.", "Its Eu has a moment of about 6 μB, which marks it as trivalent, or nearly so. The real trivalent ion has no moment in its ground state, since its orbital moment, which is left out here, cancels its spin. r²SCAN+U also puts its one empty majority-spin 4f level at or just above the Fermi level, which closes any real gap or makes it far too narrow.", "The magnetic order is undecided, since the lowest states are too close to rank with confidence.", "The ground state's Fermi level lies less than 0.1 eV below a gap of about 1.4 eV, with 1 hole between them for every 12 atoms.", "The crystal comes out as a metal with its U, which suits insulators: a U favours moments, and an order of charges or orbitals that would open a gap can be missed."]}, "run_times": {"this_property": ["HSE06 single point with band energies, 3 runs (12 atoms, 84 k-points, spin-polarised): from 32 min (bands at 7 k-points) to 33 min (bands at 13 k-points) on 16 vCPUs (AMD EPYC), summing to 97 min.", "PBEsol+U single point, 2 runs (12 atoms, 18 k-points, spin-polarised): 28 to 47 s each on 4 vCPUs (AMD EPYC).", "PBEsol+U search for the lowest filling of the orbitals (12 atoms, 18 k-points, spin-polarised, light settings): 4.6 min on 4 vCPUs (AMD EPYC).", "Together these used 26 vCPU-hours."]}}